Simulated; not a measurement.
{"formula": "Fr3NaBr4", "space_group": "Cmmm", "property": "electric field gradients and quadrupole couplings", "method": {"name": "r²SCAN+rVV10", "program": "dft", "known_error": "In our tests on 74 crystals, 83 quadrupole couplings of various elements lay typically 10% from the measured ones, and within 25% four times in five, though small ones can be far off."}, "notes": ["The gradients are for atoms at rest. Vzz is the tensor's principal value of largest size. A coupling is the size of eQVzz/h, for the isotope's tabulated quadrupole moment Q (Stone, IAEA, INDC(NDS)-0833, 2021). A site's number counts its element's sites in the structure's order.", "We haven't compared a gradient at Fr1 and Fr2 with measurement, so the known error doesn't cover it.", "The values leave out spin–orbit coupling.", "The remaining notes are on the crystal's structure and ground state.", "Nearly all the compounds of Fr from which the hull is built are copies of like elements' compounds, so a missing competing phase is likelier than usual.", "The gap of a halide in r²SCAN+rVV10 is typically 25 to 35% too narrow, by our tests.", "With spin–orbit coupling a gap in r²SCAN+rVV10 is usually too narrow, so it needn't be nearer the real one than the gap without."], "caution": "Some of these results are doubtful; see the notes after them.", "structure": {"cell": {"a": 9.98, "b": 14.106, "c": 5.001}, "sites": [["Fr", "2a", 0, 0, 0], ["Fr", "4f", 0.25, 0.25, 0.5], ["Na", "2b", 0.5, 0, 0], ["Br", "4h", 0.2805, 0, 0.5], ["Br", "4i", 0, 0.2822, 0]], "relaxed_in": "r²SCAN+rVV10", "starting_structure": "a guess, made by putting other elements into another crystal's structure, with its cell estimated from like compounds, by learned potentials and a fit to DFT's volumes"}, "values": {"sites": {"Fr1": {"Vzz_1e21_V_per_m2": -11.7, "asymmetry": 0.6}, "Fr2": {"Vzz_1e21_V_per_m2": -17.4, "asymmetry": 0.88}, "Na": {"Vzz_1e21_V_per_m2": -0.49, "asymmetry": 0.64, "isotope": "23Na", "quadrupole_coupling_size_MHz": 1.24, "highest_NQR_line_MHz": 0.663}, "Br1": {"Vzz_1e21_V_per_m2": -5.77, "asymmetry": 0.27, "Vzz_axis": "along b (towards a neighbouring Fr)", "isotope": "79Br", "quadrupole_coupling_size_MHz": 43.1, "highest_NQR_line_MHz": 21.8}, "Br2": {"Vzz_1e21_V_per_m2": 6.43, "asymmetry": 0.14, "Vzz_axis": "along b (towards a neighbouring Na)", "isotope": "79Br", "quadrupole_coupling_size_MHz": 48.0, "highest_NQR_line_MHz": 24.1}}}, "ground_state": {"method": "r²SCAN+rVV10", "program": "dft", "energy_above_hull_meV_per_atom": 109, "magnetic_order": "none"}, "notes_on_the_results": {"notes": ["By Löwdin's projections, Br1's p orbital along the axis of Vzz holds 1.93 electrons, and the two across it 1.92 each on average; Br2's p orbital along the axis of Vzz holds 1.91 electrons, and the two across it 1.93 each on average. These counts move charge from anions to cations, so they compare only between sites with like neighbours, and to about 0.03 electron. In our tests an imbalance of under 0.2 electron followed the gradient poorly.", "Where the asymmetry is near 1, Vzz's sign and axis say little."]}, "run_times": {"this_property": ["r²SCAN+rVV10 single point with electric field gradients (8 atoms, 120 k-points): 11 s on 4 vCPUs (AMD EPYC).", "r²SCAN+rVV10 single point (8 atoms, 120 k-points): 15 s on 4 vCPUs (AMD EPYC).", "Together these used 1.7 vCPU-minutes."]}}